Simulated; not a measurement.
{"material": "amorphous SiO₂/largely crystalline HfO₂ with an oxide layer of 75% Mo and 25% Tc", "family": "dipole layers between amorphous silica and largely crystalline hafnia", "design": {"dopant": "Tc", "codopant": "Mo", "share": 75}, "added_cations_1e14_per_cm2": {"Mo": 5.44, "Tc": 1.81}, "method": "Learned potentials made this structure. NEP89 quenched the two films, and PET-MAD relaxed them, and then, with every mass set to 25 u, melted the middle of the stack at 5000 K, held it at 3200 K for 4.5 ps, cooled it to 1400 K in 9 ps and then to 100 K, and relaxed it. r²SCAN at 500 eV (PAW, Γ point, dipole correction) then relaxed it for up to 12 steps, towards 0.12 eV/Å. Atoms tagged 0 stayed where the potentials put them, and those tagged 2 moved as one body. The undoped stacks' and crystalline oxides' values were calculated beforehand in the DFT code, with the same PAW files. A threshold shift is the vacuum step of a blank, which is the same stack with a layer of HfO₂, less this stack's. In trials with Tc alone, no chain of bonds joined the silica to the hafnia in 8 of 11 cells. The shift of such a cell is that of two separate faces with the oxide between them, and not of a bonded gate stack.", "check_against_measurements": "This method missed its check: for six elements, differences between mean shifts were 0.32 V off, where 0.25 was allowed and predicting no change gives 0.44. That supports a large change's direction, and not its size. The other quantities are unchecked. No measured shift was compared for Mo. No measured shift was compared for Tc.", "limits": "There is no silicon channel, gate metal or fixed charge, and the layer was put at the interface by hand. The potentials have no explicit long-range electrostatics. PET-MAD's energies favour large dipoles more than r²SCAN's do, so it probably exaggerates differences between layers. The slab's free faces can set its gap. The melt's height is fixed by an assumed volume for each oxide, which the added thickness mostly repeats.", "note": "This is one small glass. Its step scatters from glass to glass by 0.6 to 1.2 V, depending on the layer, so only the mean of many is a prediction. A state's shares are as the DFT code divides it among the atoms, and another division would give other shares.", "zero_of_the_shifts": "The blank only adds HfO₂ to HfO₂, which should shift nothing, yet its vacuum step lies 0.26 ± 0.05 V from that of the stack with no layer, for an unknown cause. So the zero of these shifts is unsure by about that much, and those from the blank were mostly more negative than the measured ones.", "r2SCAN": {"vacuum_step_hafnia_less_silica_eV": -1.696, "slab_gap_eV": 1.082, "highest_filled_state_shares": {"O": 0.95, "Si": 0.05, "Hf": 0.0, "Mo": 0.0, "Tc": 0.0}, "lowest_empty_state_shares": {"O": 0.49, "Si": 0.01, "Hf": 0.01, "Mo": 0.03, "Tc": 0.46}, "threshold_shift_V": 1.242, "largest_force_left_eV_per_angstrom": 0.101, "dopants": {"Mo": {"effective_coordination_number": 4.13, "oxygen_bond_angstrom": 1.794, "share_of_its_oxygens_on_Si": 0.12, "share_of_its_oxygens_on_Hf": 0.58}, "Tc": {"effective_coordination_number": 3.89, "oxygen_bond_angstrom": 1.709, "share_of_its_oxygens_on_Si": 0.12, "share_of_its_oxygens_on_Hf": 0.38}}, "Si_O_Si_bridges": 46, "oxygens_on_one_Si": 5, "O_O_bonds": 0}, "structure_from_the_learned_potentials": {"cell_angstrom": [10.5, 10.5, 32.0], "elements": "O O Si Si Si O O O Si O O Si O O Si O Si O Si Si O O O O O Si O Si O O O O Si O Si Si O O Si O O O O Si O O O O O O Si O O Si O O O O O O Si O Si O Si Si O O O Si Si O O O O O O O Hf O O Hf O Hf O Hf Hf O Hf O Hf Hf O O Hf O O O Hf O O O O O O Hf O O Hf O O Hf O O Hf O Hf O Hf O Hf Hf Hf O Hf O Hf O O O Hf O O O O O O O O O Hf O O Hf O Mo Tc Tc O O O O Mo O O O O O O Mo O O O Mo O O O O Mo O O Mo O O O O O", "tags": "111000111001100110111010000111100000001000100111101011110011111010111000221111211121221112211211222122211221112111112111122122111212121122111112111111111111111111111111111111111", "positions_angstrom": [[4.92, 9.195, 10.68], [1.577, 1.425, 14.928], [0.596, 6.406, 11.239], [5.177, 0.056, 7.218], [10.236, 8.836, 7.604], [8.065, 0.122, 8.918], [1.612, 2.237, 10.817], [2.128, 10.009, 10.842], [7.883, 1.265, 11.764], [1.141, 4.42, 7.998], [4.697, 5.555, 6.038], [1.423, 3.349, 12.01], [7.966, 0.772, 13.361], [2.021, 5.082, 5.633], [1.091, 3.98, 6.432], [1.232, 7.722, 11.962], [2.358, 8.87, 12.052], [6.965, 6.523, 7.181], [8.961, 9.829, 10.046], [4.775, 4.989, 9.795], [1.118, 6.433, 9.688], [5.476, 10.496, 8.781], [7.866, 6.712, 9.542], [4.266, 1.364, 6.819], [8.49, 2.088, 7.189], [3.159, 6.142, 6.164], [2.283, 10.496, 5.848], [5.237, 0.198, 10.322], [1.156, 4.9, 11.658], [9.185, 0.626, 11.063], [4.79, 6.533, 10.284], [9.384, 10.019, 6.808], [2.674, 8.983, 6.362], [4.204, 9.258, 6.939], [2.622, 1.268, 6.832], [8.585, 3.684, 6.845], [8.774, 4.814, 8.025], [2.877, 6.382, 7.751], [2.414, 0.973, 10.081], [6.706, 0.15, 6.612], [2.934, 7.616, 5.48], [1.292, 8.655, 7.193], [4.042, 1.02, 14.205], [8.154, 0.487, 7.34], [1.854, 2.555, 6.253], [8.362, 8.699, 10.982], [3.192, 4.618, 9.642], [7.477, 5.412, 11.817], [5.867, 3.556, 13.323], [9.471, 7.399, 7.412], [6.708, 4.058, 11.9], [7.084, 4.106, 6.254], [6.518, 7.568, 11.913], [1.419, 2.945, 14.361], [6.457, 0.74, 11.222], [3.702, 7.947, 12.283], [10.009, 3.853, 5.999], [5.543, 4.683, 8.402], [2.205, 9.737, 13.446], [9.545, 6.548, 11.519], [7.964, 6.991, 11.169], [10.386, 6.933, 20.322], [2.624, 0.243, 14.603], [2.164, 1.002, 8.391], [5.04, 7.747, 11.346], [2.068, 5.464, 8.814], [0.285, 2.942, 13.166], [3.981, 1.223, 10.451], [7.805, 2.86, 11.747], [8.352, 6.4, 8.044], [6.032, 5.204, 6.928], [10.206, 9.215, 9.185], [9.387, 3.252, 24.876], [1.881, 10.112, 24.257], [7.581, 8.862, 22.852], [5.938, 3.309, 21.76], [0.604, 9.093, 18.534], [2.643, 5.061, 22.614], [3.324, 8.513, 24.705], [8.686, 3.126, 20.769], [10.386, 5.204, 22.774], [7.23, 4.641, 20.949], [9.966, 8.596, 26.52], [5.99, 3.63, 23.761], [1.912, 1.517, 26.182], [3.093, 1.476, 24.519], [6.826, 1.257, 17.573], [5.061, 5.636, 23.698], [2.252, 1.596, 20.446], [4.141, 3.294, 24.672], [8.698, 1.333, 24.671], [8.937, 8.18, 21.484], [0.221, 1.552, 20.713], [6.822, 4.668, 25.416], [5.986, 10.259, 23.562], [1.91, 10.059, 21.11], [9.778, 6.946, 24.634], [7.224, 7.659, 26.447], [5.949, 6.532, 25.495], [2.982, 8.119, 22.757], [9.892, 10.087, 24.38], [1.516, 3.468, 24.382], [1.993, 8.564, 26.336], [6.813, 1.869, 24.124], [3.096, 4.703, 18.621], [0.638, 6.839, 26.095], [1.735, 6.728, 24.397], [5.57, 6.268, 14.162], [3.433, 8.793, 20.808], [1.988, 1.665, 22.656], [1.904, 4.943, 26.405], [3.387, 4.868, 20.592], [8.542, 8.46, 19.505], [8.574, 0.932, 18.914], [5.382, 1.581, 20.802], [0.008, 3.914, 18.126], [8.731, 5.156, 24.636], [7.726, 4.462, 22.938], [0.571, 3.353, 22.462], [3.425, 8.811, 18.585], [1.339, 6.689, 22.302], [3.035, 5.089, 24.696], [0.524, 3.301, 26.076], [2.073, 1.055, 18.395], [8.394, 8.455, 25.042], [9.908, 1.336, 26.364], [0.548, 10.474, 22.579], [2.601, 6.865, 20.614], [5.264, 8.83, 21.621], [7.391, 10.249, 25.04], [2.253, 5.145, 16.972], [9.928, 5.126, 26.417], [1.545, 3.663, 20.768], [5.408, 8.304, 24.258], [7.416, 6.77, 24.07], [4.676, 1.03, 22.679], [3.954, 6.679, 25.757], [4.319, 10.436, 24.943], [3.661, 6.333, 16.251], [7.654, 6.587, 21.379], [5.993, 7.126, 22.47], [9.437, 10.124, 21.306], [3.992, 0.312, 19.962], [0.7, 10.186, 25.97], [0.181, 8.352, 22.512], [4.939, 2.611, 14.572], [7.6, 9.885, 14.457], [8.929, 4.208, 17.577], [6.539, 9.849, 18.385], [8.01, 4.942, 18.903], [9.783, 1.685, 22.954], [1.354, 3.99, 15.572], [5.472, 6.345, 15.836], [8.246, 2.699, 17.019], [2.773, 9.96, 16.052], [6.281, 2.28, 19.111], [4.727, 0.755, 17.336], [6.481, 7.841, 16.402], [6.25, 4.954, 16.458], [8.835, 1.317, 20.589], [5.994, 9.473, 14.242], [7.882, 10.388, 16.111], [3.83, 2.844, 20.507], [10.328, 7.598, 18.594], [5.458, 3.985, 10.867], [8.915, 7.566, 17.372], [9.076, 5.208, 16.253], [6.193, 1.984, 15.611], [3.274, 10.388, 17.794], [2.626, 3.244, 13.212], [5.287, 5.663, 21.021], [7.198, 8.219, 18.143], [0.933, 6.507, 17.643], [6.162, 7.174, 18.956], [7.25, 0.847, 21.443], [8.56, 8.569, 14.115], [3.995, 3.568, 15.617]]}, "structure_after_r2SCAN": {"cell_angstrom": [10.5, 10.5, 32.0], "elements": "O O Si Si Si O O O Si O O Si O O Si O Si O Si Si O O O O O Si O Si O O O O Si O Si Si O O Si O O O O Si O O O O O O Si O O Si O O O O O O Si O Si O Si Si O O O Si Si O O O O O O O Hf O O Hf O Hf O Hf Hf O Hf O Hf Hf O O Hf O O O Hf O O O O O O Hf O O Hf O O Hf O O Hf O Hf O Hf O Hf Hf Hf O Hf O Hf O O O Hf O O O O O O O O O Hf O O Hf O Mo Tc Tc O O O O Mo O O O O O O Mo O O O Mo O O O O Mo O O Mo O O O O O", "tags": "111000111001100110111010000111100000001000100111101011110011111010111000221111211121221112211211222122211221112111112111122122111212121122111112111111111111111111111111111111111", "positions_angstrom": [[4.992, 9.244, 10.754], [1.644, 1.355, 14.868], [0.585, 6.38, 11.222], [5.177, 0.056, 7.218], [10.236, 8.836, 7.604], [8.065, 0.122, 8.918], [1.588, 2.194, 10.754], [2.164, 9.949, 10.751], [7.93, 1.307, 11.699], [1.141, 4.42, 7.998], [4.697, 5.555, 6.038], [1.407, 3.303, 11.938], [8.01, 0.814, 13.309], [2.021, 5.082, 5.633], [1.091, 3.98, 6.432], [1.249, 7.681, 11.943], [2.376, 8.826, 11.971], [6.965, 6.523, 7.181], [8.965, 9.828, 10.035], [4.784, 5.017, 9.785], [1.099, 6.425, 9.674], [5.476, 10.496, 8.781], [7.872, 6.717, 9.541], [4.266, 1.364, 6.819], [8.49, 2.088, 7.189], [3.159, 6.142, 6.164], [2.283, 10.496, 5.848], [5.256, 0.233, 10.32], [1.112, 4.857, 11.628], [9.227, 0.627, 11.035], [4.847, 6.573, 10.226], [9.384, 10.019, 6.808], [2.674, 8.983, 6.362], [4.204, 9.258, 6.939], [2.622, 1.268, 6.832], [8.585, 3.684, 6.845], [8.774, 4.814, 8.025], [2.877, 6.382, 7.751], [2.424, 0.944, 10.053], [6.706, 0.15, 6.612], [2.934, 7.616, 5.48], [1.292, 8.655, 7.193], [4.103, 0.966, 14.102], [8.154, 0.487, 7.34], [1.854, 2.555, 6.253], [8.354, 8.713, 10.977], [3.194, 4.653, 9.67], [7.493, 5.419, 11.813], [5.939, 3.469, 13.254], [9.471, 7.399, 7.412], [6.745, 4.058, 11.845], [7.084, 4.106, 6.254], [6.54, 7.557, 11.932], [1.444, 2.85, 14.256], [6.481, 0.815, 11.195], [3.713, 7.901, 12.225], [10.009, 3.853, 5.999], [5.543, 4.683, 8.402], [2.215, 9.73, 13.331], [9.547, 6.564, 11.526], [7.972, 6.995, 11.162], [10.453, 6.726, 20.056], [2.687, 0.184, 14.502], [2.164, 1.002, 8.391], [5.079, 7.755, 11.327], [2.068, 5.464, 8.814], [0.288, 2.841, 13.091], [3.978, 1.227, 10.461], [7.879, 2.9, 11.648], [8.352, 6.4, 8.044], [6.032, 5.204, 6.928], [10.206, 9.215, 9.185], [9.469, 2.93, 24.649], [1.964, 9.791, 24.03], [7.659, 8.547, 22.63], [6.043, 2.998, 21.566], [0.597, 8.948, 18.316], [2.75, 4.769, 22.381], [3.406, 8.191, 24.479], [8.836, 2.84, 20.594], [10.489, 4.891, 22.532], [7.334, 4.316, 20.736], [10.048, 8.275, 26.294], [6.076, 3.308, 23.558], [1.994, 1.196, 25.955], [3.175, 1.155, 24.292], [6.918, 1.092, 17.428], [5.151, 5.315, 23.476], [2.345, 1.317, 20.249], [4.223, 2.973, 24.445], [8.781, 1.012, 24.444], [9.017, 7.867, 21.268], [0.322, 1.236, 20.525], [6.905, 4.347, 25.19], [6.072, 9.936, 23.35], [2.02, 9.748, 20.894], [9.86, 6.625, 24.408], [7.307, 7.338, 26.22], [6.031, 6.211, 25.268], [3.081, 7.806, 22.532], [9.974, 9.766, 24.154], [1.599, 3.147, 24.156], [2.075, 8.243, 26.109], [6.897, 1.55, 23.912], [3.18, 4.46, 18.41], [0.721, 6.517, 25.869], [1.818, 6.406, 24.17], [5.543, 6.088, 14.009], [3.525, 8.48, 20.573], [2.06, 1.354, 22.452], [1.987, 4.622, 26.178], [3.488, 4.577, 20.374], [8.556, 8.201, 19.313], [8.676, 0.672, 18.734], [5.477, 1.3, 20.606], [0.182, 3.744, 17.935], [8.814, 4.834, 24.41], [7.819, 4.152, 22.718], [0.62, 3.019, 22.231], [3.503, 8.569, 18.365], [1.432, 6.379, 22.078], [3.118, 4.767, 24.47], [0.606, 2.979, 25.85], [2.165, 0.836, 18.212], [8.477, 8.134, 24.815], [9.99, 1.014, 26.137], [0.641, 10.14, 22.35], [2.681, 6.566, 20.385], [5.352, 8.518, 21.39], [7.474, 9.928, 24.813], [2.349, 5.016, 16.798], [10.01, 4.805, 26.19], [1.635, 3.338, 20.556], [5.491, 7.982, 24.032], [7.497, 6.456, 23.843], [4.762, 0.728, 22.455], [4.036, 6.358, 25.53], [4.402, 10.115, 24.717], [3.725, 6.286, 16.147], [7.741, 6.268, 21.15], [6.075, 6.804, 22.24], [9.529, 9.805, 21.082], [4.091, 0.038, 19.735], [0.782, 9.864, 25.743], [0.265, 8.028, 22.306], [5.003, 2.542, 14.494], [7.672, 9.846, 14.302], [9.092, 3.994, 17.405], [6.592, 9.685, 18.254], [8.166, 4.714, 18.725], [9.846, 1.352, 22.724], [1.371, 3.918, 15.436], [5.512, 6.243, 15.681], [8.415, 2.481, 16.871], [2.884, 9.833, 15.892], [6.428, 2.124, 18.972], [4.841, 0.598, 17.193], [6.528, 7.76, 16.181], [6.306, 4.877, 16.329], [8.933, 1.019, 20.417], [6.076, 9.437, 14.048], [7.962, 10.26, 15.977], [3.937, 2.56, 20.301], [10.352, 7.438, 18.342], [5.466, 4.012, 10.856], [8.938, 7.44, 17.123], [9.176, 5.012, 16.092], [6.258, 1.923, 15.537], [3.403, 10.191, 17.649], [2.632, 3.176, 13.105], [5.385, 5.343, 20.793], [7.231, 8.052, 17.948], [0.997, 6.364, 17.438], [6.193, 6.973, 18.715], [7.344, 0.544, 21.245], [8.657, 8.572, 13.893], [4.032, 3.514, 15.507]]}, "run_times": ["melt and quench of 2 cells with the learned potential PET-MAD, 64 runs (177 atoms): 2,484 to 8,202 s each on 4 vCPUs (AMD EPYC, Intel Xeon).", "r²SCAN relaxation, 128 runs (177 atoms): 149 to 1,150 s each on 16 vCPUs (AMD EPYC, Intel Xeon).", "HSE06 single point, 4 runs (177 atoms): 838 to 1,922 s each on 16 vCPUs (AMD EPYC, Intel Xeon)."]}